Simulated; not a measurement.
{"formula": "Hf2N2S", "space_group": "P-3m1", "property": "point defect", "of": {"defect": "N on S's site"}, "method": {"name": "DD-RSH-CAM supercell at one k-point, with the atoms held where r²SCAN left them after a search in PBEsol, and corrected for its size", "program": "VASP 6.6.1, with our DFT code for the band gap and the permittivities, and pydefect 0.10.1 for the correction"}, "notes": ["Charges from +1 to −1 were calculated, in a supercell of 60 atoms whose images lie 9.6 Å apart. There, at one mean-value k-point, away from Γ, VASP relaxed ten defect structures with PBEsol, and then, with r²SCAN, the best at each charge that the defect held. A relaxation stops, often at its first step in the second functional, once it is predicted to gain under 4 meV more in the first or 8 meV in the second, and that gain is counted. One that runs out of steps may have up to 50 meV left. The size correction (after Kumagai and Oba) uses a static permittivity of 21 to 25 by axis.", "Only the nearest neighbours are listed, so longer bonds may be left out.", "A shallow level's depth isn't the hybrid's own, since the model takes its mass and permittivity from the study in r²SCAN.", "The remaining notes are on the crystal's structure and ground state.", "A real form can lie above another if it is made at high pressure or temperature. DFT can also misrank two forms, as r²SCAN puts rutile above anatase, and hcp Co above bcc.", "The gap in r²SCAN is typically 20 to 30% too narrow, by our tests."], "caution": "Some of these results are doubtful; see the notes after them.", "structure": {"cell": {"a": 3.579, "c": 6.418}, "sites": [["Hf", "2d", "1/3", "2/3", 0.2966], ["N", "2d", "1/3", "2/3", 0.6342], ["S", "1a", 0, 0, 0]], "relaxed_in": "r²SCAN", "starting_structure": "a calculated one from the Materials Project"}, "values": {"host_band_gap_eV": 1.89, "stable_charges": [0, -1], "transition_levels": [{"charges": "0/-1", "above_valence_band_eV": 0.01, "below_conduction_band_eV": 1.88, "kind": "shallow acceptor"}]}, "ground_state": {"method": "r²SCAN", "program": "our DFT code", "energy_above_hull_meV_per_atom": 15, "magnetic_order": "none"}, "notes_on_the_results": {"notes": ["VASP then ran DD-RSH-CAM on two of the defect's structures and on the perfect cell, with the atoms held. Those are the states that were stable in r²SCAN or might become so, and the hybrid hasn't tested any other charge. The valence-band top is the perfect cell's highest level, moved by r²SCAN's step from its k-point to the true top, and the gap of 1.9 eV is DD-RSH-CAM's by our DFT code. These values leave out spin–orbit coupling, which hardly changes the ground state's gap. DD-RSH-CAM's share of exact exchange falls from 100% at short range to 13% at long range, which is the inverse of the crystal's electronic permittivity, and is half way between at 0.3 Å. Where a band edge is made of d levels whose shell isn't full, DD-RSH-CAM's gap can be far too wide: by 1 to 3 eV in the monoxides from MnO to NiO (Liu et al., 2020, J. Phys.: Condens. Matter 32, 015502). In our tests it is 0.7 eV too wide in TiO₂, whose shell is empty, and in LiCoO₂, whose cobalt has no moment, it is 6.5 eV where HSE06 gives 4.2.", "As the Fermi level rises through the gap, the defect's charge goes from 0 to −1. (0/−1) is shallow: no deeper state of its hole was found, and a hydrogen-like model with a calculated band mass of 0.43 free-electron masses binds it by roughly 0.011 eV. No positive state was found to be stable in the gap.", "Counting from the valence-band top, the study from r²SCAN's energies, in HSE06's gap of 1.8 eV, has (0/−1) shallow, about 0.011 eV from the valence-band top by a hydrogen-like model.", "At a charge of −1, it has 3 Hf at 2.18 to 2.21 Å and 3 N at 2.75 Å, where S had 6 Hf at 2.81 Å and 6 N at 3.13 Å (of which 3 Hf are now 3.32 Å away and 3 N are now 3.60 Å away), and lies 0.7 Å off the site.", "In DD-RSH-CAM some of the charge is in a band at a charge of 0, so that state is left out.", "These further numbers aren't settled. A state at a charge of 0 isn't counted, since some of the charge is in a band. If it is counted, then by DD-RSH-CAM's own states, at 0 and −1, (0/−1) lies 0.15 eV inside the valence band. The energy of so spread a hole depends on the cell. At its one k-point, the perfect crystal's highest filled level lies 0.46 eV below the valence-band top, and the hole gains up to 0.24 eV by exchange with itself.", "The remaining notes are on the crystal's structure and ground state.", "The crystal lies 15 meV per atom above another structure of this formula, one built by analogy with a form of Zr₂N₂S, in space group P6_3/mmc."], "on_the_method": {"known_error": "This sort of defect wasn't checked systematically, but donors' levels deeper than 0.1 eV were 0.4 eV from measured ones on average, and anion vacancies' 0.2 eV."}}, "run_times": {"this_property": ["Our DFT code, r²SCAN DFPT permittivity and Born charges with their ground state (5 atoms, 243 k-points, further k-points of its own for the field's response): 20 s on 4 vCPUs (AMD EPYC).", "Our DFT code, RPA@r²SCAN dielectric matrix at one q-point with its ground state (5 atoms, 9 k-points, 639 empty bands, 150 eV screening cutoff): 7 s on 4 vCPUs (AMD EPYC).", "Our DFT code, DD-RSH-CAM single point (5 atoms, 243 k-points): 21 s on 16 vCPUs (AMD EPYC).", "Our DFT code, r²SCAN single point (5 atoms, 196 k-points): 5 s on 4 vCPUs (AMD EPYC).", "Our DFT code, HSE06 single point (5 atoms, 243 k-points): 13 s on 16 vCPUs (AMD EPYC).", "Our DFT code, r²SCAN single point with band energies (5 atoms, 320 k-points, bands at 4 k-points): 5 s on 4 vCPUs (AMD EPYC).", "Our DFT code, r²SCAN DFPT Γ-point phonons, permittivity and Born charges with their ground state (5 atoms, 243 k-points, further k-points of its own for the field's response): 32 s on 4 vCPUs (AMD EPYC).", "pydefect, finite-size charge corrections, 14 runs: 2 to 5 s each on 4 vCPUs, summing to 37 s.", "Its runs, timed or not, include those on the perfect crystal, and the semilocal search for the defect's structures."]}}